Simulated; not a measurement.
{"formula": "Li3In(BO3)2", "space_group": "P2_1/c", "property": "spin–orbit splittings at the band edges", "method": {"name": "r²SCAN with spin–orbit coupling", "program": "dft", "known_error": "In our tests on 11 semiconductors with no atom heavier than tellurium, r²SCAN's split-off energies were typically 5% under the measured ones (in Carrier and Wei, arXiv:cond-mat/0403409), while its gaps are usually too narrow, and its spin splittings have had only one test against measurement (Sakano et al., arXiv:1205.3005)."}, "notes": ["The bands, and so the gap, were made self-consistent with spin–orbit coupling, with no atom moved.", "The crystal has an inversion, which with time reversal keeps every level twofold, so no band's spins are split.", "The remaining notes are on the crystal's structure and ground state.", "The gap in r²SCAN is typically 20 to 30% too narrow, by our tests."], "structure": {"cell": {"a": 5.179, "b": 8.94, "c": 11.277, "beta": 116.64}, "sites": [["Li", "4e", 0.0171, 0.0234, 0.1765], ["Li", "4e", 0.0492, 0.6591, 0.8802], ["Li", "4e", 0.4152, 0.0119, 0.5911], ["In", "4e", 0.4678, 0.6679, 0.6224], ["B", "4e", 0.0456, 0.1731, 0.3805], ["B", "4e", 0.4628, 0.1711, 0.1306], ["O", "4e", 0.1028, 0.185, 0.8468], ["O", "4e", 0.1812, 0.656, 0.0872], ["O", "4e", 0.2061, 0.0514, 0.3815], ["O", "4e", 0.3169, 0.6671, 0.4078], ["O", "4e", 0.3276, 0.0424, 0.1377], ["O", "4e", 0.3745, 0.196, 0.6638]], "relaxed_in": "r²SCAN", "starting_structure": "a measured one from the Crystallography Open Database"}, "values": {"r²SCAN_gap_without_the_coupling_eV": 4.27, "r²SCAN_gap_with_the_coupling_eV": 4.28, "valence_top_at": "Γ", "conduction_bottom_at": "Γ", "valence_spin_splitting_meV": 0, "valence_spin_splitting_coefficient_α_eV_Å": 0, "conduction_spin_splitting_meV": 0, "conduction_spin_splitting_coefficient_α_eV_Å": 0}, "ground_state": {"method": "r²SCAN", "program": "dft", "energy_above_hull_meV_per_atom": 5, "magnetic_order": "none"}, "notes_on_the_results": {"notes": ["Without the coupling, neither edge is a threefold level that lies clear of the other bands, so no split-off energy is given."]}, "run_times": {"this_property": ["r²SCAN+SOC single point with band energies (48 atoms, 24 k-points, with a search for the band edges over many further k-points): 35 s on 16 vCPUs (AMD EPYC)."]}}